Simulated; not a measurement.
{"formula": "Pd2Pt6Cu", "space_group": "P-6m2", "property": "plasma frequency and Fermi velocity", "method": {"name": "r²SCAN", "program": "The DFT code and BoltzTraP2 26.3.1", "known_error": "In our tests on 28 metals, its plasma frequencies missed the measured ones by 13% in the median and were mostly too high, most of all in the magnets Fe and FeSn, at 1.7 and 2.6 times the measured."}, "notes": ["BoltzTraP2 interpolated the bands from 342 irreducible k-points. The sums over the Fermi surface are at 300 K, without spin–orbit coupling. The plasma frequency is Drude's, unscreened. All electrons are taken to have one mean free path λ, which isn't calculated. Correlations that make electrons heavier are left out."], "values": {"plasma_frequency_eV": 6.95, "rms_fermi_velocity_1e5_m_per_s": 5.1, "resistivity_times_mean_free_path_1e-16_ohm_m2": 5.92, "lowest_plasma_frequency_eV": 3.83, "highest_plasma_frequency_eV": 8.07, "resistivity_times_mean_free_path_along_best_axis_1e-16_ohm_m2": 4.4, "resistivity_times_mean_free_path_along_worst_axis_1e-16_ohm_m2": 19.2}, "structure": {"cell": {"a": 2.718, "c": 21.14}, "sites": [["Pd", "2g", 0, 0, 0.3272], ["Pt", "2g", 0, 0, 0.1007], ["Pt", "2h", "1/3", "2/3", 0.2156], ["Pt", "2h", "1/3", "2/3", 0.4381], ["Cu", "1c", "1/3", "2/3", 0]], "relaxed_in": "r²SCAN", "starting_structure": "a calculated one from the Alexandria database"}, "ground_state": {"method": "r²SCAN", "program": "dft", "energy_above_hull_meV_per_atom": 68, "magnetic_order": "none"}, "notes_on_the_results": {"notes": ["The plasma frequency is 8.07 eV in the ab plane and 3.83 along c, with a root mean square of 6.95. On their own k-mesh, these sums have 1.07 states per eV and atom at the Fermi level.", "The resistivity times λ is 4.40 × 10⁻¹⁶ Ω m² in the ab plane and 19.2 along c, with a harmonic mean of 5.92.", "The remaining notes are on the crystal's structure and ground state.", "Another structure of this formula, one from Alexandria in space group P4_2/mnm, lies 49 meV per atom below the crystal."]}, "run_times": {"this_property": ["r²SCAN single point with band energies (9 atoms, 392 k-points, bands at 66 k-points): 57 s on 4 vCPUs (Intel Xeon).", "r²SCAN single point with band energies, 4 runs (9 atoms, 392 k-points): from 25 s (bands at 183 k-points) to 71 s (bands at 320 k-points) on 16 vCPUs (Intel Xeon), summing to 3.0 min.", "BoltzTraP2, band interpolation and Boltzmann transport, 3 runs (9 atoms): from 22 s (20 bands, 66 irreducible k-points) to 43 s (21 bands, 183 irreducible k-points) on 4 vCPUs (AMD EPYC), summing to 88 s.", "Together these used 57 vCPU-minutes."]}}